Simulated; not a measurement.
{"formula": "WO2F2", "space_group": "Cc", "property": "one free layer's structure and bands, and the energy to peel it off the crystal", "method": {"name": "r²SCAN+rVV10, with HSE06 for the gap that is marked so", "program": "dft", "known_error": "In our tests its exfoliation energies lay within the wide scatter of measurements for three crystals and 35% under the one measurement for a fourth, the gaps of 11 monolayers were on average a fifth narrower than tunnelling spectra give on a substrate (which itself narrows them), and the ionisation energies of three dichalcogenides were within 0.15 eV of the usual values on a substrate, so that with the narrow gaps their affinities came out 0.4 to 0.6 eV too large, while wide-gap BN's ionisation energy was 1.5 eV too small. Those tests were all without HSE06."}, "notes": ["X lies along the layer's a, and Y along its b.", "The layer's other figures leave out spin–orbit coupling.", "The shortest contact between the crystal's layers is F–F.", "The layer was relaxed with about 14 Å of vacuum between its images, keeping its symmetry, and wasn't tested for distortions or unstable vibrations. Its cell is converged to about 0.3% by its stress, with any steps made between relaxations in fixed cells.", "The space group and the ground state are the bulk crystal's, as are the sizes of the errors in the later notes, though their warnings about the method hold for the layer too.", "The remaining notes are on the crystal's structure and ground state.", "The gap in r²SCAN+rVV10 is typically 20 to 30% too narrow, by our tests."], "caution": "Some of these results are doubtful; see the notes after them.", "values": {"exfoliation_energy_meV_per_Å2": 24.5, "exfoliation_energy_meV_per_atom": 73, "layer_band_gap_eV": 2.85, "layer_gap_is_direct": false, "layer_least_direct_gap_eV": 3.77, "layer_valence_top_at": "X", "layer_conduction_bottom_at": "Γ", "layer_band_gap_hse06_eV": 3.8, "layer_band_gap_with_spin_orbit_eV": 2.81, "layer_ionisation_energy_eV": 9.14, "layer_electron_affinity_eV": 6.28, "layer_magnetic_order": "none", "layer_thickness_between_outermost_nuclei_Å": 3.62, "layer_strain_when_freed_percent": {"least": -0.2, "greatest": 0.2}, "layer_spacing_in_the_crystal_Å": 4.16, "shortest_contact_between_layers_Å": 2.73}, "structure": {"free_layer": {"layer_group_in_its_standard_setting": "pb2_1m", "cell": {"a": 3.879, "b": 7.67, "gamma": 90.0}, "columns": ["element", "x", "y", "height_Å"], "atoms": [["W", 0.4462, 0.6141, 0.0], ["W", 0.5538, 0.1142, 0.0], ["O", 0.0037, 0.1331, 0.0], ["O", 0.4948, 0.3858, 0.0], ["O", 0.5052, 0.8858, 0.0], ["O", 0.9963, 0.6331, 0.0], ["F", 0.4814, 0.1486, -1.808], ["F", 0.5186, 0.6486, -1.808], ["F", 0.4814, 0.1486, 1.808], ["F", 0.5186, 0.6486, 1.808]], "relaxed_in": "r²SCAN+rVV10"}, "bulk_crystal": {"cell": {"a": 9.165, "b": 3.885, "c": 7.659, "beta": 114.66}, "sites": [["W", "4a", 0, 0.0606, 0], ["O", "4a", 0.0001, 0.0071, 0.2282], ["O", "4a", 0, 0.4917, 0.4801], ["F", "4a", 0.2183, 0.0084, 0.575], ["F", "4a", 0.2818, 0.4904, 0.857]], "relaxed_in": "r²SCAN+rVV10", "starting_structure": "a calculated one from the Open Quantum Materials Database"}}, "ground_state": {"method": "r²SCAN+rVV10", "program": "dft", "energy_above_hull_meV_per_atom": 0, "magnetic_order": "none"}, "notes_on_the_results": {"notes": ["Where the edges lie is less sure than the gap, since other valleys may come close.", "In HSE06, by the DFT code, at the same positions and without spin–orbit coupling, the layer's gap is 3.80 eV, indirect by 1.03 eV. The crystal's gap in HSE06 is 3.86 eV.", "In the DFT code's r²SCAN+rVV10, the layer's gap is 2.81 eV with spin–orbit coupling and 2.85 eV without."]}, "run_times": {"this_property": ["r²SCAN+rVV10 single point, 6 runs (10 atoms): from 9 s (18 k-points, cell with vacuum) to 12 s (126 k-points) on 4 vCPUs (AMD EPYC), summing to 64 s.", "r²SCAN+rVV10 relaxation in a fixed cell, 4 runs (10 atoms, 18 k-points, cell with vacuum): from 15 s (5 steps) to 20 s (7 steps) on 4 vCPUs (AMD EPYC), summing to 69 s.", "r²SCAN+rVV10 single point with band energies, 3 runs (10 atoms, 18 k-points, cell with vacuum): from 10 s (bands at 45 k-points) to 11 s (bands at 29 k-points) on 16 vCPUs, summing to 32 s.", "r²SCAN+rVV10 single point with band energies, 3 runs (10 atoms, 18 k-points, cell with vacuum): from 17 s (bands at 15 k-points) to 25 s (bands at 23 k-points) on 4 vCPUs (AMD EPYC), summing to 60 s.", "HSE06 single point with band energies (10 atoms, 24 k-points, bands at 2 k-points, cell with vacuum): 16 s on 32 vCPUs (AMD EPYC).", "HSE06 single point with band energies (10 atoms, 81 k-points, bands at 5 k-points): 13 s on 16 vCPUs (Intel Xeon).", "r²SCAN+rVV10+SOC single point with band energies (10 atoms, 12 k-points, bands at 14 k-points, cell with vacuum): 12 s on 16 vCPUs (AMD EPYC).", "Together these used 37 vCPU-minutes."]}}